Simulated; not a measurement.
{"formula": "CuP10", "space_group": "P-1", "property": "band gap under pressure", "method": {"name": "r²SCAN+rVV10, from cells of slightly less and more volume with the shape and atoms relaxed, at 0 K", "program": "dft", "known_error": "In our tests of r²SCAN on nine mostly stiff crystals without moments, the gap's dE/d ln V was on average 1.0 eV from the measured one and its dE/dP 7 meV per GPa, though a soft crystal's error per GPa can be many times that."}, "notes": ["Its molecules, chains or layers are only weakly bound to one another, so the modulus, and any slope per GPa, is rough.", "The remaining notes are on the crystal's structure and ground state.", "The gap in r²SCAN+rVV10 is typically 20 to 30% too narrow, by our tests."], "values": {"gap_slope_with_pressure_meV_per_GPa": null, "gap_slope_with_log_volume_eV": null, "least_direct_gap_slope_with_log_volume_eV": 1.88, "hydrostatic_bulk_modulus_GPa": 20.2}, "structure": {"cell": {"a": 7.114, "b": 11.495, "c": 11.83, "alpha": 68.08, "beta": 83.5, "gamma": 84.02}, "sites": [["Cu", "2i", 0.2294, 0.1176, 0.468], ["Cu", "2i", 0.2262, 0.823, 0.7524], ["P", "2i", 0.0542, 0.3203, 0.9201], ["P", "2i", 0.0547, 0.5482, 0.6916], ["P", "2i", 0.0619, 0.8305, 0.462], ["P", "2i", 0.0672, 0.1018, 0.2005], ["P", "2i", 0.1626, 0.8968, 0.2638], ["P", "2i", 0.1672, 0.6307, 0.5004], ["P", "2i", 0.1725, 0.1276, 0.0086], ["P", "2i", 0.1848, 0.355, 0.7338], ["P", "2i", 0.2258, 0.4393, 0.9776], ["P", "2i", 0.2491, 0.2044, 0.259], ["P", "2i", 0.2504, 0.9054, 0.5453], ["P", "2i", 0.239, 0.6117, 0.795], ["P", "2i", 0.4796, 0.4271, 0.2918], ["P", "2i", 0.4892, 0.6497, 0.0567], ["P", "2i", 0.4766, 0.9063, 0.2677], ["P", "2i", 0.4881, 0.1594, 0.5327], ["P", "2i", 0.4794, 0.6381, 0.5127], ["P", "2i", 0.4849, 0.1471, 0.0131], ["P", "2i", 0.4925, 0.8862, 0.7923], ["P", "2i", 0.5002, 0.6278, 0.2487]], "relaxed_in": "r²SCAN+rVV10", "starting_structure": "a calculated one from the Materials Project"}, "ground_state": {"method": "r²SCAN+rVV10", "program": "dft", "energy_above_hull_meV_per_atom": 0, "band_gap_eV": 1.14, "magnetic_order": "none"}, "notes_on_the_results": {"notes": ["With 2% less and more volume (steps of 0.02 in ln V), and the shape and atoms relaxed, the pressure changes by +0.44 and −0.36 GPa, which is a bulk modulus of 20.2 GPa. Each 1% of volume changes a by 0.18%, b by 0.52% and c by 0.62%, and the angles too.", "The r²SCAN+rVV10 gap changes by −43 meV when squeezed and by +29 meV when stretched. Those make no single slope, as the top of the valence bands moves to another k-point when squeezed. The squeezed side alone gives a dE/d ln V of 2.17 eV and the stretched side 1.47, and neither counts as a result.", "The least direct gap changes by −38 meV when squeezed and by +37 meV when stretched, so its dE/d ln V is 1.88 eV and its dE/dP is −93.2 meV per GPa."]}, "run_times": {"this_property": ["r²SCAN+rVV10 relaxation in a fixed cell, 11 runs (44 atoms, 54 k-points): from 52 s (3 steps) to 2.0 min (6 steps) on 16 vCPUs (AMD EPYC), summing to 15 min.", "r²SCAN+rVV10 single point with band energies, 3 runs (44 atoms, 12 k-points, bands at 32 k-points): 25 to 27 s each on 16 vCPUs (AMD EPYC), summing to 78 s.", "Together these used 4.4 vCPU-hours."]}}